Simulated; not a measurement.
{"subject": "Diffusion of one Cu adatom on one layer of pseudomorphic Ir on Ru(0001)", "series": ["Adatoms on one layer of pseudomorphic Ir on Ru(0001), in which the adatom changes", "Cu adatoms on Ru(0001), with a pseudomorphic cap beneath them, in which the cap changes"], "substrate": "The cell has Ir₁₆Ru₄₈ and one adatom, in 10.79 × 10.79 Å at 60°, and is 21.9 Å high. It was cut from the hcp crystal (a = 2.697 Å in r²SCAN+rVV10, and r²SCAN+rVV10's c/a of 1.577), with close-packed rows along x, and its lowest 32 atoms are held. The added element's arrangement is a chosen model, begun on the sites that continue the metal's own stacking, and wasn't compared with others, such as mixed, clustered or misfitted ones. The clean slab was relaxed in each semilocal method, also from one random shake, which found nothing lower by over 0.02 eV. No other reconstruction was tried, whatever the real face does.", "method": {"r²SCAN+rVV10": "Plane-wave PAW in the DFT code, with a cutoff of 570 eV (the middle of a smooth one), 3 × 3 k-points centred on Γ, Gaussian smearing of 0.15 eV extrapolated to zero, and a dipole correction. Sites and saddles were run without spin, unless a test of each found a lower magnetic state. Each site and saddle is converged to 0.03 eV/Å on DFT's own forces, and each saddle's DFT curvature along its path is negative or nearly zero, unless a doubt says otherwise. Forces had an SCF tolerance of 1e-6 eV an atom, which is looser than the default. Each energy had the default, and the program's search for lower electronic states.", "PBEsol": "Converged in the same way at its own lattice constant (-0.2%), with a cutoff of 420 eV. Its points began at r²SCAN+rVV10's, and it had no search of its own for other sites or paths.", "RPBE": "Converged in the same way at its own lattice constant (+1.4%), with a cutoff of 420 eV. Its points began at r²SCAN+rVV10's, and it had no search of its own for other sites or paths.", "search": "The learned potential PET-MAD-S v1.6.0, corrected to this case's 10 r²SCAN+rVV10 points, proposed the structures. From 6 unlike places it found 2 sites and traced 1 path between sites, and 4 exchanges with one surface atom, of which DFT followed the lowest if it came within about 0.6 eV of the hops. Every energy here is DFT's, but which sites a saddle joins, and the stability of each point in other directions, rest on that corrected potential. An exchange that DFT didn't follow can still end far below the adatom's lowest site.", "left_out": "The energies have no zero-point or thermal part, and no spin–orbit coupling. The cell is neutral, and the surface has no defects but those named."}, "known_errors": ["No measurement on a strained, capped, alloyed or partly covered metal was compared. Against 87 measured barriers on flat faces, mostly of metals, r²SCAN+rVV10's median error is 26% (0.08 eV), more often too high than too low, which misses our mark of 20%. Between cases that share an adatom or a substrate and differ by over 0.1 eV, it has the right order in 169 of 186 pairs, with a mean error of 47% of the mean difference. The measurements have errors too, and those of different laboratories sometimes differ severalfold. On the 67 that all three have, the median errors are 25% in r²SCAN+rVV10, 26% in PBEsol and 19% in RPBE.", "Against 26 measured adsorption energies of metal atoms, nearly all on metals, r²SCAN+rVV10's median error is 26% (0.53 eV; always guessing the measured median gives 15%), and it binds too strongly in 21. That misses our mark of 10%.", "A harder search from other starts, begun on another potential, was made for 24 random cases of this sort. It changed none of 31 barriers by over 0.03 eV, and 2 more had a value in only one of the searches. Rearranged structures are only met by chance, and it met one over 0.1 eV below the usual search's lowest in 1 of those cases. In one its lowest site was 1.6 eV (20%) higher.", "In 15 random cases on flat metals, two more layers with a finer k-mesh and more vacuum changed barriers by a mean of 0.01 eV (2% of their mean size) and at most 0.03 eV, and adsorption energies by a mean of 0.04 eV (1% or less of their mean size) and at most 0.14 eV. In 1 case the larger cell gave no barrier. In one more the two cells' lowest sites were unlike structures, 2.8 eV apart.", "In 11 random cases on flat metals, a wider cell changed barriers by a mean of 0.01 eV (3% of their mean size) and at most 0.07 eV, and adsorption energies by a mean of 0.04 eV (1% of their mean size) and at most 0.11 eV. In one more the two cells' lowest sites were unlike structures, 1.1 eV apart."], "meanings": "An adsorption energy is from the clean slab and the free atom, and is negative where the atom binds. A barrier for hopping is the highest saddle on the lowest route that was found from the adatom's lowest site to a copy of it, less that site's energy. A structure counts as rearranged, and not as a site, if an atom of the slab has left its place, or if the adatom lies over 2 Å below where it would touch the slab from above (by covalent radii).", "energies_eV": {"barrier for hopping, in the easiest direction": {"r²SCAN+rVV10": 0.135, "PBEsol": 0.136, "RPBE": 0.111}, "adsorption energy": {"r²SCAN+rVV10": -3.567, "PBEsol": -3.504, "RPBE": -2.694}}, "agreement_between_methods": ["The barrier for hopping spans 0.025 eV among these 3 methods, or 20% of their mean size.", "The adsorption energy spans 0.873 eV among these 3 methods, or 27% of their mean size.", "They agree on the sign of each energy that more than one of them gives."], "rates_per_second": {"about": "At 25, 100, 250 and 400 °C, for crossing one copy of that saddle from the site that its barrier counts from, by transition-state theory with no tunnelling or recrossing. Every method takes r²SCAN+rVV10's prefactors, which treat the adatom alone, on a held slab, as a quantum harmonic oscillator. The prefactors haven't been checked against measurements, and an error of 0.1 eV in a barrier changes a rate 49-fold at 25 °C and 5.6-fold at 400 °C.", "hopping, in the easiest direction": {"prefactor": "2.1e12, 2.1e12, 2.1e12, 2.1e12 (from vibrations of 2.8, 2.8 and 6.2 THz at the site, and 3.6 and 6.3 THz across the saddle)", "note": "The barrier is under 3 kT from 250 °C in r²SCAN+rVV10 and RPBE, and from 400 °C in PBEsol. The motion is then no longer by separate hops, and the rate is only a scale.", "r²SCAN+rVV10": "1.1e10, 3.1e10, 1.0e11, 2.0e11", "PBEsol": "1.1e10, 3.1e10, 1.0e11, 2.0e11", "RPBE": "2.8e10, 6.6e10, 1.8e11, 3.1e11", "fastest_over_slowest": "2.6, 2.2, 1.7, 1.5"}}, "routes_in_r²SCAN+rVV10": {"barrier for hopping, in the easiest direction": "Routes of this height span the whole plane. On the corrected potential one of them has 2 moves, of 1.6 and 1.6 Å, and advances by (-1.4, -2.3) Å."}, "sites_and_saddles_in_r²SCAN+rVV10": {"lowest site": {"place": "an hcp hollow (above an atom of the second layer)", "nearest_neighbours_A": "3 Ir at 2.50", "height_over_the_clean_slab's_outermost_atom_A": 1.94, "most_displaced_atom_of_the_slab": "Ir, by 0.03 Å", "adatom's_Bader_charge_e": 0.29, "adatom's_Hirshfeld_moment_muB": 0.0, "change_in_the_work_function_eV": -0.54, "atoms_around_the_adatom_A": "Cu 0.00 0.00 0.00; Ir -1.38 -0.79 -1.93; Ir 1.38 -0.79 -1.93; Ir 0.00 1.59 -1.93; Ir 0.00 -3.12 -1.93; Ir -2.70 1.56 -1.93; Ir 2.70 1.56 -1.93; Ru 0.00 0.00 -4.07"}, "saddle of the hop": {"energy_over_the_lowest_site_eV": 0.135, "place": "a bridge", "nearest_neighbours_A": "2 Ir at 2.43", "height_over_the_clean_slab's_outermost_atom_A": 1.98, "most_displaced_atom_of_the_slab": "Ir, by 0.05 Å", "adatom's_Bader_charge_e": 0.29, "adatom's_Hirshfeld_moment_muB": 0.0, "change_in_the_work_function_eV": -0.57, "adatom's_rough_share_of_the_motion_along_the_path": 0.99, "atoms_around_the_adatom_A": "Cu 0.00 0.00 0.00; Ir 1.39 0.00 -1.99; Ir -1.39 0.00 -1.99; Ir 0.00 -2.33 -1.96; Ir 0.00 2.33 -1.96; Ir -2.70 -2.34 -1.98; Ir 2.70 -2.34 -1.98; Ir 2.70 2.35 -1.98; Ir -2.70 2.35 -1.98; Ru 0.00 0.79 -4.11"}, "other site 1": {"energy_over_the_lowest_site_eV": 0.006, "place": "an fcc hollow (above no atom of the second layer)", "nearest_neighbours_A": "2 Ir at 2.50, 1 Ir at 2.51", "height_over_the_clean_slab's_outermost_atom_A": 1.95, "most_displaced_atom_of_the_slab": "Ir, by 0.03 Å", "adatom's_Bader_charge_e": 0.28, "adatom's_Hirshfeld_moment_muB": 0.0, "change_in_the_work_function_eV": -0.56, "atoms_around_the_adatom_A": "Cu 0.00 0.00 0.00; Ir -1.37 0.79 -1.94; Ir 1.37 0.79 -1.94; Ir 0.00 -1.59 -1.94; Ir -2.70 -1.56 -1.95; Ir 0.00 3.12 -1.95; Ir 2.70 -1.56 -1.95"}}, "clean_surface": {"work_function_eV": {"r²SCAN+rVV10": 5.51, "PBEsol": 5.52, "RPBE": 5.24}, "top_layer's_d_band_centre_from_the_Fermi_level_eV": {"r²SCAN+rVV10": {"Ir": -2.33}}}, "free_atom": {"moment_muB": {"r²SCAN+rVV10": 1.0, "PBEsol": 1.0, "RPBE": 1.0}}, "run_times": ["r²SCAN+rVV10 relaxation of a bulk metal in the DFT code (2 atoms): 12 s on 8 vCPUs (AMD EPYC).", "r²SCAN+rVV10 relaxation of a clean slab (64 atoms): 527 s on 16 vCPUs (AMD EPYC).", "search for sites and paths on the learned potential PET-MAD-S v1.6.0 (65 atoms): 151 s on 8 vCPUs (AMD EPYC).", "r²SCAN+rVV10 single points that steer the search in the DFT code, 2 runs (65 atoms): 193 to 522 s each on 16 vCPUs (Intel Xeon).", "search for sites and paths on the learned potential PET-MAD-S v1.6.0, corrected to the DFT points so far, 2 runs (65 atoms): 112 to 181 s each on 8 vCPUs (AMD EPYC).", "r²SCAN+rVV10 points that settle a minimum, and its search for lower states, in the DFT code, 2 runs (65 atoms): 1,113 to 1,206 s each on 16 vCPUs (Intel Xeon).", "r²SCAN+rVV10 points that settle a saddle, and its search for lower states, in the DFT code (65 atoms): 1,054 s on 16 vCPUs (AMD EPYC).", "r²SCAN+rVV10 single point of a clean slab, with the search for lower states, in the DFT code (64 atoms): 527 s on 16 vCPUs (AMD EPYC).", "r²SCAN+rVV10 states of a free atom in the DFT code (1 atoms): 40 s on 8 vCPUs (AMD EPYC).", "r²SCAN+rVV10 single points for the adatom's vibrations in the DFT code, 2 runs (65 atoms): 400 to 853 s each on 16 vCPUs (AMD EPYC, Intel Xeon).", "PBEsol relaxation of a bulk metal in the DFT code (2 atoms): 8 s on 8 vCPUs (AMD EPYC).", "PBEsol relaxation of a clean slab, 2 runs (64 atoms): 15 to 178 s each on 16 vCPUs (AMD EPYC).", "PBEsol single point of a clean slab, with the search for lower states, in the DFT code (64 atoms): 186 s on 16 vCPUs (AMD EPYC).", "PBEsol states of a free atom in the DFT code (1 atoms): 11 s on 8 vCPUs (AMD EPYC).", "PBEsol points that settle a minimum, and its search for lower states, in the DFT code, 2 runs (65 atoms): 212 to 238 s each on 16 vCPUs (AMD EPYC).", "PBEsol points that settle a saddle, and its search for lower states, in the DFT code (65 atoms): 277 s on 16 vCPUs (AMD EPYC).", "RPBE relaxation of a bulk metal in the DFT code (2 atoms): 8 s on 8 vCPUs (AMD EPYC).", "RPBE relaxation of a clean slab, 2 runs (64 atoms): 17 to 182 s each on 16 vCPUs (AMD EPYC).", "RPBE single point of a clean slab, with the search for lower states, in the DFT code (64 atoms): 224 s on 16 vCPUs (AMD EPYC).", "RPBE states of a free atom in the DFT code (1 atoms): 11 s on 8 vCPUs (AMD EPYC).", "RPBE points that settle a minimum, and its search for lower states, in the DFT code, 2 runs (65 atoms): 363 to 424 s each on 16 vCPUs (AMD EPYC 9755, Intel Xeon).", "RPBE points that settle a saddle, and its search for lower states, in the DFT code (65 atoms): 563 s on 16 vCPUs (Intel Xeon)."]}